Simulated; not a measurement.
{"formula": "Mg2Ir3Si", "space_group": "R-3m", "property": "relaxed structure and formation energy", "method": {"name": "r²SCAN", "program": "dft", "known_error": "On alloys and other crystals with few anions or none in our tests, it missed measured formation enthalpies by 0.05 eV per atom and volumes by 1.5% on average. Its competing phases and elements may have used one too. Put on one zero, their energies agreed within 0.13 meV per atom in nine of ten, but about one magnetic run in fifty ended in another state."}, "notes": ["A learned potential took the relaxation's first steps, and DFT finished it. No distortion of lower symmetry was looked for, except any that an order of spins or orbitals brings, so the crystal may be unstable against one.", "The values with spin–orbit coupling rest on a further run, with no atom moved. All the others leave it out.", "The hull is built from a list of measured and predicted phases of these elements, in the same method. Most of those were relaxed by a learned potential and then loosely by DFT, which in a few left the potential's cell as it was.", "In our tests the cohesive energies of 22 transition metals missed by 0.4 eV per atom on average, and a compound carries its elements' errors in proportion.", "The states at the Fermi level are averaged over about 0.1 eV.", "The formation energy is relative to hcp Mg, fcc Ir and diamond Si."], "values": {"formation_energy_eV_per_atom": -0.526, "energy_above_hull_meV_per_atom": 85, "cohesive_energy_eV_per_atom": 5.44, "band_gap_eV": 0.0, "states_at_fermi_level_per_eV_per_atom": 0.74, "unenhanced_sommerfeld_coefficient_mJ_per_K2_per_mol_of_atoms": 1.74, "density_g_per_cm3": 11.68, "volume_Å3_per_atom": 15.48, "magnetic_order": "none", "formation_energy_with_spin_orbit_eV_per_atom": -0.519, "band_gap_with_spin_orbit_eV": 0.0, "states_at_fermi_level_with_spin_orbit_per_eV_per_atom": 0.81, "dimensions_of_bonding": 3, "is_polar": false, "nearest_neighbours_Å": {"Ir–Si": 2.43, "Mg–Mg": 2.8}, "neighbours": {"Mg": "4 Mg (1 at 2.80 and 3 at 3.23 Å), 9 Ir (3 at 2.80 and 6 at 3.02 Å) and 3 Si at 3.13 Å", "Ir": "2 Si at 2.43 Å (180° apart), 4 Ir at 2.68 Å and 6 Mg (2 at 2.80 and 4 at 3.02 Å)", "Si": "6 Ir at 2.43 Å and 6 Mg at 3.13 Å [distorted icosahedron]"}, "lowest_mixture_of_other_formulas": [{"formula": "Mg3Ir4Si", "space_group": "I4/mmm", "share_of_atoms": 0.667, "formation_energy_eV_per_atom": -0.535, "structure_is_by_analogy": true}, {"formula": "MgIr4Si2", "space_group": "Pnma", "share_of_atoms": 0.194, "formation_energy_eV_per_atom": -0.646, "structure_is_by_analogy": true}, {"formula": "Mg2Ir2Si", "space_group": "C2/m", "share_of_atoms": 0.139, "formation_energy_eV_per_atom": -0.639, "structure_is_from": "our own calculations"}], "energy_above_that_mixture_meV_per_atom": 45}, "structure": {"cell": {"a": 5.358, "c": 11.208}, "sites": [["Mg", "6c", 0, 0, 0.3751], ["Ir", "9d", 0.5, 0, 0.5], ["Si", "3a", 0, 0, 0]], "relaxed_in": "r²SCAN", "before_relaxation": {"source": "a calculated one from the Alexandria database", "space_group": "R-3m", "cell": {"a": 5.402, "c": 11.294}, "sites": [["Mg", "6c", 0, 0, 0.3751], ["Ir", "9d", 0.5, 0, 0.5], ["Si", "3a", 0, 0, 0]]}}, "notes_on_the_results": {"notes": ["The crystal lies 85 meV per atom above another structure of this formula, one built by analogy with a form of Mg₂Ir₃Sn, in space group Cmmm. That structure has a formation energy of −0.611 eV per atom and 13.9 Å³ per atom, and is listed with 6 atoms in its primitive cell. On its own mesh of k-points, that structure's gap is zero in r²SCAN.", "The relaxed crystal is itself among the listed phases, one from Alexandria.", "No lower state came from starting with parallel or opposed spins. The first, coarse run had moments, which died in the relaxation."]}, "run_times": {"relaxation_and_ground_state": ["The learned potential PET-MAD, first guess at the structure, which DFT may not use (6 atoms): 16 s on 4 vCPUs (AMD EPYC).", "r²SCAN single point, 8 runs: from 7 s (6 atoms, 400 k-points, light settings) to 19 s (6 atoms, 400 k-points, spin-polarised, light settings) on 4 vCPUs (AMD EPYC), summing to 85 s.", "r²SCAN single point, 3 runs (12 atoms, 200 k-points, spin-polarised, light settings): 11 to 16 s each on 16 vCPUs (AMD EPYC), summing to 39 s.", "r²SCAN relaxation, 2 runs (6 atoms, 500 k-points, spin-polarised, 4 steps): 9 to 10 s each on 16 vCPUs (AMD EPYC).", "r²SCAN single point with band energies (6 atoms, 8×8×8 k-mesh, bands at 241 k-points): 14 s on 4 vCPUs (AMD EPYC).", "r²SCAN single point with density of states (6 atoms, 6×6×6 k-mesh, 12×12×12 k-mesh for the density of states): 10 s on 4 vCPUs (AMD EPYC).", "r²SCAN+SOC single point with density of states (6 atoms, 6×6×6 k-mesh, 12×12×12 k-mesh for the density of states): 12 s on 16 vCPUs (AMD EPYC).", "Together these used 27 vCPU-minutes."]}}